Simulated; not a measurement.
{"formula": "ScTi2Pd3", "space_group": "Cmmm", "property": "plasma frequency and Fermi velocity", "method": {"name": "r²SCAN", "program": "The DFT code and BoltzTraP2 26.3.1", "known_error": "In our tests on 28 metals, its plasma frequencies missed the measured ones by 13% in the median and were mostly too high, most of all in the magnets Fe and FeSn, at 1.7 and 2.6 times the measured."}, "notes": ["BoltzTraP2 interpolated the bands from 3210 irreducible k-points. The sums over the Fermi surface are at 300 K, without spin–orbit coupling. The plasma frequency is Drude's, unscreened. All electrons are taken to have one mean free path λ, which isn't calculated. Correlations that make electrons heavier are left out.", "These are the figures of the magnetic order that is given, and can change much with that order.", "The remaining notes are on the crystal's structure and ground state.", "r²SCAN can give a metal moments that are too large, or that the real one lacks, and can choose the wrong order."], "values": {"plasma_frequency_eV": 3.9, "rms_fermi_velocity_1e5_m_per_s": 3.47, "resistivity_times_mean_free_path_1e-16_ohm_m2": 12.4, "lowest_plasma_frequency_eV": 3.6, "highest_plasma_frequency_eV": 4.24, "resistivity_times_mean_free_path_along_best_axis_1e-16_ohm_m2": 10.8, "resistivity_times_mean_free_path_along_worst_axis_1e-16_ohm_m2": 13.5, "spin_polarisation_of_current_percent": -4}, "structure": {"cell": {"a": 4.38, "b": 13.194, "c": 6.86}, "sites": [["Sc", "4i", 0, 0.3406, 0], ["Ti", "2a", 0, 0, 0], ["Ti", "2d", 0, 0, 0.5], ["Ti", "4j", 0, 0.3257, 0.5], ["Pd", "4l", 0, 0.5, 0.2845], ["Pd", "8n", 0, 0.1592, 0.2609]], "relaxed_in": "r²SCAN", "starting_structure": "a calculated one from the Alexandria database"}, "ground_state": {"method": "r²SCAN", "program": "dft", "energy_above_hull_meV_per_atom": 71, "magnetic_order": "ferrimagnetic"}, "notes_on_the_results": {"notes": ["The plasma frequency is 4.24 eV along a, 3.83 along b and 3.60 along c, with a root mean square of 3.90.", "The resistivity times λ is 10.8 × 10⁻¹⁶ Ω m² along a, 13.3 along b and 13.5 along c, with a harmonic mean of 12.4.", "The mean plasma frequency is 2.70 eV for the majority spin and 2.81 eV for the minority spin, which add in squares. In these sums the two spins have 0.43 and 0.37 states per eV and atom, with root-mean-square velocities of 3.27 and 3.69 × 10⁵ m/s. With one relaxation time, the current's spin polarisation is 4%, in favour of the minority spin."]}, "run_times": {"this_property": ["r²SCAN single point with band energies, 17 runs (12 atoms, 432 k-points, spin-polarised): from 23 s (bands at 83 k-points) to 47 s (bands at 459 k-points) on 16 vCPUs (AMD EPYC), summing to 11 min.", "BoltzTraP2, band interpolation and Boltzmann transport, 4 runs (12 atoms, 19 bands): from 7 s (83 irreducible k-points) to 16 s (1,134 irreducible k-points) on 4 vCPUs (AMD EPYC), summing to 39 s.", "BoltzTraP2, band interpolation and Boltzmann transport (12 atoms, 19 bands, 3,210 irreducible k-points): 55 s on 32 vCPUs (AMD EPYC).", "Together these used 3.4 vCPU-hours."]}}